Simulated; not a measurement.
{"formula": "Fe3Co4Al", "space_group": "P4/mmm", "property": "Bader charges", "method": {"name": "r²SCAN, with Bader's analysis of the density", "program": "our DFT code", "known_error": "In our tests on over 100 crystals, our DFT code's and VASP's mean charges of an element differed by 0.01 e in the median, and by about 0.3 e at most, in perchlorates, where our DFT code's match a calculation with all the electrons."}, "notes": ["Sites are numbered by element in the order of the structure's list, and are given only where an element's atoms differ by 0.05 e or more.", "A Bader charge is not an oxidation state: in a salt it's usually smaller, and in an alloy it also counts how the atoms share the space.", "Our own script averages the atoms' charges, and gives any maximum of the density on a bond between two like atoms of a non-metal or metalloid to those atoms.", "Electrons between the atoms, as in an electride, count as an atom's unless the density has a maximum there.", "The remaining notes are on the crystal's structure and ground state.", "r²SCAN can give a metal moments that are too large, or that the real one lacks, and can choose the wrong order."], "structure": {"cell": {"a": 4.013, "c": 5.683}, "sites": [["Fe", "1a", 0, 0, 0], ["Fe", "1b", 0, 0, 0.5], ["Fe", "1c", 0.5, 0.5, 0], ["Co", "4i", 0, 0.5, 0.2445], ["Al", "1d", 0.5, 0.5, 0.5]], "relaxed_in": "r²SCAN", "starting_structure": "a calculated one from the Alexandria database"}, "values": {"mean_charges_e": {"Fe": 0.26, "Co": -0.66, "Al": 1.85}, "charges_of_unlike_sites_e": {"Fe1": 0.3, "Fe2": 0.22, "Fe3": 0.27}, "mean_basin_volumes_Å3": {"Fe": 10.9, "Co": 13.3, "Al": 5.7}}, "ground_state": {"method": "r²SCAN", "program": "our DFT code", "energy_above_hull_meV_per_atom": 0, "magnetic_order": "ferromagnetic"}, "run_times": {"this_property": ["Our DFT code, r²SCAN single point with Bader charges (8 atoms, 864 k-points, spin-polarised): 65 s on 4 vCPUs (AMD EPYC)."]}}